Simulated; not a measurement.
{"formula": "Ni7GeP2", "space_group": "I4/mmm", "property": "plasma frequency and Fermi velocity", "method": {"name": "r²SCAN", "program": "The DFT code and BoltzTraP2 26.3.1", "known_error": "In our tests on 28 metals, its plasma frequencies missed the measured ones by 13% in the median and were mostly too high, most of all in the magnets Fe and FeSn, at 1.7 and 2.6 times the measured."}, "notes": ["BoltzTraP2 interpolated the bands from 8514 irreducible k-points. The sums over the Fermi surface are at 300 K, without spin–orbit coupling. The plasma frequency is Drude's, unscreened. All electrons are taken to have one mean free path λ, which isn't calculated. Correlations that make electrons heavier are left out.", "These are the figures of the magnetic order that is given, and can change much with that order."], "caution": "The crystal's structure or ground state is in some doubt; see the notes after the results.", "structure": {"cell": {"a": 3.622, "c": 17.4}, "sites": [["Ni", "2a", 0, 0, 0], ["Ni", "4d", 0, 0.5, 0.25], ["Ni", "8g", 0, 0.5, 0.1001], ["Ge", "2b", 0, 0, 0.5], ["P", "4e", 0, 0, 0.1724]], "relaxed_in": "r²SCAN", "starting_structure": "a calculated one from the Alexandria database"}, "values": {"plasma_frequency_eV": 4.14, "rms_fermi_velocity_1e5_m_per_s": 3.77, "resistivity_times_mean_free_path_1e-16_ohm_m2": 12.1, "lowest_plasma_frequency_eV": 2.9, "highest_plasma_frequency_eV": 4.63, "resistivity_times_mean_free_path_along_best_axis_1e-16_ohm_m2": 9.53, "resistivity_times_mean_free_path_along_worst_axis_1e-16_ohm_m2": 26.8, "spin_polarisation_of_current_percent": 28}, "ground_state": {"method": "r²SCAN", "program": "dft", "energy_above_hull_meV_per_atom": 2, "magnetic_order": "ferromagnetic", "kind_of_order_is_decided_in_this_method": false}, "notes_on_the_results": {"notes": ["The plasma frequency is 4.63 eV in the ab plane and 2.90 along c, with a root mean square of 4.14.", "The resistivity times λ is 9.53 × 10⁻¹⁶ Ω m² in the ab plane and 26.8 along c, with a harmonic mean of 12.1.", "The mean plasma frequency is 3.31 eV for the majority spin and 2.48 eV for the minority spin, which add in squares. In these sums the two spins have 0.29 and 0.24 states per eV and atom, with root-mean-square velocities of 4.07 and 3.35 × 10⁵ m/s. With one relaxation time, the current's spin polarisation is 28%, in favour of the majority spin.", "The remaining notes are on the crystal's structure and ground state.", "The magnetic order is undecided, since the lowest states are too close to rank with confidence. DFT often gives a metal weak moments that the real one lacks, so this one's may not be real."]}, "run_times": {"this_property": ["r²SCAN single point with band energies, 35 runs (10 atoms, 800 k-points, spin-polarised): from 15 s (bands at 72 k-points) to 35 s (bands at 320 k-points) on 16 vCPUs (AMD EPYC), summing to 15 min.", "BoltzTraP2, band interpolation and Boltzmann transport, 5 runs (10 atoms, 18 bands): from 7 s (72 irreducible k-points) to 96 s (3,159 irreducible k-points) on 4 vCPUs (AMD EPYC), summing to 2.4 min.", "BoltzTraP2, band interpolation and Boltzmann transport (10 atoms, 18 bands, 8,514 irreducible k-points): 7.5 min on 32 vCPUs (AMD EPYC).", "Together these used 8.1 vCPU-hours."]}}